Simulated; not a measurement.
{"formula": "Sr2ZnAsP", "space_group": "Cmc2_1", "property": "relaxed structure and formation energy", "method": {"name": "r²SCAN+rVV10", "program": "dft", "known_error": "On compounds with a large volume per atom in our tests, it missed measured formation enthalpies by 0.06 eV per atom and volumes by 1.7% on average. Its competing phases and elements may have used any of our builds. Put on one zero, their energies agreed within 0.13 meV per atom in nine of ten, but about one magnetic run in fifty ended in another state."}, "notes": ["A learned potential took the relaxation's first steps, and DFT finished it. No distortion of lower symmetry was looked for, except any that an order of spins or orbitals brings, so the crystal may be unstable against one.", "The hull is built from a list of measured and predicted phases of these elements, in the same method. Most of those were relaxed by a learned potential and then loosely by DFT, which in a few left the potential's cell as it was.", "A label such as Sr1 counts that element's sites, in the structure's order.", "Our list of phases has no other structure of this formula, so none was compared."], "caution": "Some of these results are doubtful; see the notes after them.", "values": {"formation_energy_eV_per_atom": -1.139, "energy_above_hull_meV_per_atom": 0, "cohesive_energy_eV_per_atom": 3.57, "band_gap_eV": 0.91, "gap_is_direct": true, "least_direct_gap_eV": 0.91, "density_g_per_cm3": 4.45, "volume_Å3_per_atom": 25.88, "magnetic_order": "none", "dimensions_of_bonding": 3, "is_polar": true, "nearest_neighbours_Å": {"Zn–P": 2.47, "Zn–As": 2.7, "Sr–P": 2.95}, "neighbours": {"Sr1": "1 P at 2.95 Å, 4 As (2 at 3.07 and 2 at 3.12 Å) and 2 Zn at 3.18 Å [1 more P at 3.63 Å]", "Sr2": "3 P (1 at 2.99 and 2 at 3.06 Å) and 2 As at 3.19 Å [distorted SrP₃As₂ square pyramid]", "Zn": "2 P at 2.47 Å, 2 As at 2.70 and 2.80 Å and 2 Sr at 3.18 Å [ZnP₂As₂ tetrahedron, angles 103 to 119°]", "As": "2 Zn at 2.70 and 2.80 Å and 6 Sr (2 at 3.07, 2 at 3.12 and 2 at 3.19 Å)", "P": "2 Zn at 2.47 Å (119° apart) and 4 Sr (1 at 2.95, 1 at 2.99 and 2 at 3.06 Å)"}, "shortest_distances_of_other_pairs_Å": {"Sr–Sr": 3.82}, "lowest_mixture_of_other_formulas": [{"formula": "Sr2ZnAs2", "space_group": "Ibam", "share_of_atoms": 0.5, "formation_energy_eV_per_atom": -1.158, "structure_is_by_analogy": true}, {"formula": "Sr2ZnP2", "space_group": "Cmc2_1", "share_of_atoms": 0.5, "formation_energy_eV_per_atom": -1.119, "structure_is_from": "Alexandria"}], "energy_above_that_mixture_meV_per_atom": 0}, "structure": {"cell": {"a": 4.242, "b": 16.143, "c": 7.559}, "sites": [["Sr", "4a", 0, 0.0352, 0], ["Sr", "4a", 0, 0.2102, 0.3392], ["Zn", "4a", 0, 0.4053, 0.1476], ["As", "4a", 0, 0.4357, 0.7963], ["P", "4a", 0, 0.1642, 0.723]], "relaxed_in": "r²SCAN+rVV10", "before_relaxation": {"source": "a calculated one from the Open Quantum Materials Database", "space_group": "Cmc2_1", "cell": {"a": 4.265, "b": 16.226, "c": 7.624}, "sites": [["Sr", "4a", 0, 0.0356, 0], ["Sr", "4a", 0, 0.2101, 0.3453], ["Zn", "4a", 0, 0.4046, 0.1498], ["As", "4a", 0, 0.4352, 0.7972], ["P", "4a", 0, 0.1656, 0.7267]]}}, "notes_on_the_results": {"notes": ["Through its 4 As and 1 P, Sr1 shares edges with 6 Sr and 4 Zn, and corners with 11 Sr (Sr–P/As–Sr 105 to 150°) and 2 Zn. Through its 2 As and 3 P, Sr2 shares edges with 4 Sr and 3 Zn, and corners with 11 Sr (Sr–P/As–Sr 97 to 150°) and 4 Zn. Through its 2 As and 2 P, Zn shares edges with 7 Sr, and corners with 6 Sr and 4 Zn (Zn–P/As–Zn 119 to 124°).", "The formation energy is relative to fcc Sr (ferromagnetic in r²SCAN+rVV10, unlike the real metal; the moments lower that metal by about 8 meV per Sr atom), hcp Zn, grey As and black P (measured enthalpies usually start from red P or else from white P, which lies higher).", "The relaxed crystal is itself among the listed phases, one from OQMD.", "No moments survive from a start with parallel spins.", "The band gap is direct, at Γ.", "At its size, the gap in r²SCAN+rVV10 is typically 20 to 40% too narrow, by our tests, and can be under half the real one."]}, "run_times": {"relaxation_and_ground_state": ["The learned potential PET-MAD, first guess at the structure, which DFT may not use (10 atoms): 17 s on 4 vCPUs (Intel Xeon).", "r²SCAN+rVV10 single point, 3 runs (10 atoms): from 25 s (40 k-points, spin-polarised) to 45 s (160 k-points) on 4 vCPUs (AMD EPYC), summing to 98 s.", "r²SCAN+rVV10 relaxation (10 atoms, 80 k-points, 7 steps): 18 s on 16 vCPUs (AMD EPYC).", "r²SCAN+rVV10 single point with band energies (10 atoms, 80 k-points, bands at 98 k-points): 17 s on 16 vCPUs (AMD EPYC).", "r²SCAN+rVV10 single point with band energies (10 atoms, 80 k-points, bands at 4 k-points): 14 s on 4 vCPUs (AMD EPYC).", "Together these used 18 vCPU-minutes."]}}